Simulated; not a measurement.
{"material": "Si₀.₅₃₁₂₅Ge₀.₃₄₃₇₅Sn₀.₁₂₅/Ge on Si₀.₃₁₂₅Ge₀.₆₈₇₅(001)", "family": "junctions of silicon, germanium and tin", "design": {"substrate": "Si0.3125Ge0.6875", "face": "001", "first": "Si0.53125Ge0.34375Sn0.125", "second": "Ge"}, "junction": "Si₀.₅₃₁₂₅Ge₀.₃₄₃₇₅Sn₀.₁₂₅/Ge on Si₀.₃₁₂₅Ge₀.₆₈₇₅(001)", "substrate": "Si0.3125Ge0.6875", "face": "001", "method": "VASP. Each layer is strained to the substrate's lattice and relaxed in r²SCAN+rVV10. Its band edges are HSE06's, plus the shift that spin–orbit coupling gives the valence edge in r²SCAN. A superlattice of the two, relaxed in r²SCAN, lines them up. An alloy's conduction edge is the centre of its lowest unfolded valley. Its valence edge comes from the centre of its cell's three top levels, split again by the standard three-band formula, with its parents' calculated splitting under this strain and the cell's own strength of spin–orbit coupling.", "check_against_measurements": {"summary": "Against 19 measured junctions on (001), the barrier for holes missed by 0.10 eV on average, which passed narrowly. Most were measured by only one laboratory each, 17 have pure silicon as one side, and only three differ in tin, by up to 10%. The four barriers for electrons all join silicon to alloys with at most 35% germanium, so those in germanium-rich or tin alloys are unchecked, as are junctions of germanium with its tin alloys, the (110) face and the gaps.", "properties": {"barrier for holes": {"bar": "met", "least_change_taken_as_resolved": "0.2 eV"}, "barrier for electrons": {"bar": "missed, with only four measured junctions against the six needed, though those were 0.05 eV off on average", "least_change_taken_as_resolved": "0.2 eV"}}}, "limits": "The atoms are at rest and the interfaces abrupt. Each layer is taken as coherent and uniform, whether or not it could be grown so. This method's gaps are mostly too small, by up to about 0.3 eV in cubic III–V compounds, 0.5 in cubic II–VI ones and 0.9 in ZnO, so it can close a narrow gap that is really open. Against the centre of the top levels in cells of 256 atoms, in r²SCAN without spin–orbit coupling, an alloy's valence edge was mostly within 0.04 eV, but up to 0.12 too low in alloys of very unlike anions, whose highest, partly localised level lay up to 0.18 above it. The small cell also mixes the valleys, so the conduction edge can lie 0.3 eV above the cell's lowest level, and is then uncertain by about 0.1.", "definition": "A barrier is the step in energy that a carrier meets in passing from the first layer into the second, as the mean of the superlattice's two interfaces. For electrons it is the second layer's conduction edge less the first's, and for holes the first layer's valence edge less the second's.", "barriers_eV": {"HSE06": {"electrons": 0.188, "holes": -0.229}, "HSE06 with spin–orbit coupling": {"electrons": 0.188, "holes": -0.242}}, "alignment_as_calculated": "of type II, with electrons in the first layer and holes in the second, whose edges lie 0.51 eV apart, though its smaller barrier is near enough to zero for the method's error to change the type", "first_layer": {"material": "Si0.53125Ge0.34375Sn0.125", "cell": "one special quasirandom structure of 32 atoms", "unstrained_a_by_Vegards_law_A": 5.644, "mean_strain_in_plane_percent": -1.1, "strain_along_growth_axis_percent": 0.66, "mean_tensile_stress_in_plane_GPa": -1.5, "mean_bond_lengths_A": {"Ge–Ge": 2.446, "Ge–Sn": 2.57, "Si–Ge": 2.408, "Si–Si": 2.363, "Si–Sn": 2.531, "Sn–Sn": 2.69}, "band_gap_eV": {"HSE06": 0.837, "HSE06 with spin–orbit coupling": 0.753}, "HSE06_valleys_above_conduction_edge_eV": {"Δ": [0.0, 0.01, 0.05], "X": [0.09, 0.1, 0.08], "L": [0.41, 0.38, 0.38, 0.39], "Γ": [1.24]}, "splitting_of_top_two_valence_bands_from_its_parents_under_this_strain_eV": 0.081, "small_cells_own_highest_level_above_the_valence_edge_eV": 0.05, "structure_before_relaxing": {"cell_A": [[7.894, 0.0, 0.0], [0.0, 7.894, 0.0], [0.0, 0.0, 11.406]], "symbols": ["Ge", "Ge", "Ge", "Si", "Si", "Ge", "Si", "Ge", "Ge", "Si", "Si", "Ge", "Si", "Si", "Si", "Si", "Sn", "Ge", "Sn", "Si", "Si", "Ge", "Sn", "Si", "Ge", "Si", "Ge", "Si", "Si", "Si", "Si", "Sn"], "positions_A": [[0.0, 0.0, 0.713], [1.974, 0.0, 2.139], [1.974, 1.974, 3.564], [0.0, 1.974, 4.99], [0.0, 0.0, 6.416], [1.974, 0.0, 7.842], [1.974, 1.974, 9.267], [0.0, 1.974, 10.693], [0.0, 3.947, 0.713], [1.974, 3.947, 2.139], [1.974, 5.921, 3.564], [0.0, 5.921, 4.99], [0.0, 3.947, 6.416], [1.974, 3.947, 7.842], [1.974, 5.921, 9.267], [0.0, 5.921, 10.693], [3.947, 0.0, 0.713], [5.921, 0.0, 2.139], [5.921, 1.974, 3.564], [3.947, 1.974, 4.99], [3.947, 0.0, 6.416], [5.921, 0.0, 7.842], [5.921, 1.974, 9.267], [3.947, 1.974, 10.693], [3.947, 3.947, 0.713], [5.921, 3.947, 2.139], [5.921, 5.921, 3.564], [3.947, 5.921, 4.99], [3.947, 3.947, 6.416], [5.921, 3.947, 7.842], [5.921, 5.921, 9.267], [3.947, 5.921, 10.693]]}, "structure_after_relaxing": {"cell_A": [[7.894, 0.0, 0.0], [0.0, 7.894, 0.0], [0.0, 0.0, 11.362]], "symbols": ["Ge", "Ge", "Ge", "Si", "Si", "Ge", "Si", "Ge", "Ge", "Si", "Si", "Ge", "Si", "Si", "Si", "Si", "Sn", "Ge", "Sn", "Si", "Si", "Ge", "Sn", "Si", "Ge", "Si", "Ge", "Si", "Si", "Si", "Si", "Sn"], "positions_A": [[0.055, -0.074, 0.677], [1.882, -0.035, 2.293], [1.941, 2.019, 3.644], [0.091, 1.994, 5.119], [0.04, 0.005, 6.358], [1.961, 0.009, 7.81], [1.974, 2.03, 9.202], [0.112, 1.985, 10.71], [0.034, 4.012, 0.728], [1.954, 3.98, 2.211], [1.983, 5.875, 3.605], [0.044, 5.885, 5.0], [0.036, 3.933, 6.405], [1.942, 3.951, 7.785], [1.85, 5.883, 9.102], [0.025, 5.899, 10.562], [3.91, 0.072, 0.746], [6.03, -0.083, 2.151], [5.952, 2.008, 3.633], [3.858, 1.984, 5.1], [3.906, -0.038, 6.358], [5.934, -0.086, 7.675], [5.903, 2.016, 9.201], [3.814, 2.098, 10.64], [3.9, 3.899, 0.81], [5.928, 4.012, 2.079], [5.903, 5.868, 3.591], [3.898, 5.904, 4.98], [3.909, 3.983, 6.406], [5.949, 4.038, 7.656], [6.063, 5.88, 9.081], [3.95, 5.825, 10.48]]}}, "second_layer": {"material": "Ge", "cell": "four atoms", "unstrained_a_by_Vegards_law_A": 5.65, "mean_strain_in_plane_percent": -1.2, "strain_along_growth_axis_percent": 0.93, "mean_tensile_stress_in_plane_GPa": -1.9, "mean_bond_lengths_A": {"Ge–Ge": 2.435}, "band_gap_eV": {"HSE06": 0.796, "HSE06 with spin–orbit coupling": 0.699}, "HSE06_valleys_above_conduction_edge_eV": {"L": [-0.0, -0.0, -0.0, 0.0], "Δ": [0.1, 0.1, 0.31], "Γ": [0.19], "X": [0.31, 0.31, 0.5]}, "r2SCAN_splitting_of_top_two_valence_bands_eV": 0.093, "structure_before_relaxing": {"cell_A": [[3.947, 0.0, 0.0], [0.0, 3.947, 0.0], [0.0, 0.0, 5.715]], "symbols": ["Ge", "Ge", "Ge", "Ge"], "positions_A": [[0.0, 0.0, 0.714], [1.974, 0.0, 2.143], [1.974, 1.974, 3.572], [0.0, 1.974, 5.0]]}, "structure_after_relaxing": {"cell_A": [[3.947, 0.0, 0.0], [0.0, 3.947, 0.0], [0.0, 0.0, 5.703]], "symbols": ["Ge", "Ge", "Ge", "Ge"], "positions_A": [[-0.0, -0.0, 0.713], [1.974, 0.0, 2.139], [1.974, 1.974, 3.564], [0.0, 1.974, 4.99]]}}, "superlattice_before_relaxing": {"cell_A": [[7.894, 0.0, 0.0], [0.0, 7.894, 0.0], [0.0, 0.0, 34.152]], "symbols": ["Ge", "Ge", "Ge", "Si", "Si", "Ge", "Si", "Ge", "Ge", "Si", "Si", "Ge", "Si", "Si", "Si", "Si", "Sn", "Ge", "Sn", "Si", "Si", "Ge", "Sn", "Si", "Ge", "Si", "Ge", "Si", "Si", "Si", "Si", "Sn", "Ge", "Ge", "Ge", "Si", "Ge", "Si", "Si", "Ge", "Sn", "Ge", "Sn", "Si", "Ge", "Si", "Ge", "Si", "Ge", "Ge", "Ge", "Ge", "Ge", "Ge", "Ge", "Ge", "Ge", "Ge", "Ge", "Ge", "Ge", "Ge", "Ge", "Ge", "Ge", "Ge", "Ge", "Ge", "Ge", "Ge", "Ge", "Ge", "Ge", "Ge", "Ge", "Ge", "Ge", "Ge", "Ge", "Ge", "Ge", "Ge", "Ge", "Ge", "Ge", "Ge", "Ge", "Ge", "Ge", "Ge", "Ge", "Ge", "Ge", "Ge", "Ge", "Ge"], "positions_A": [[0.055, 7.821, 0.677], [1.882, 7.859, 2.293], [1.941, 2.019, 3.644], [0.091, 1.994, 5.119], [0.04, 0.005, 6.358], [1.961, 0.009, 7.81], [1.974, 2.03, 9.202], [0.112, 1.985, 10.71], [0.034, 4.012, 0.728], [1.954, 3.98, 2.211], [1.983, 5.875, 3.605], [0.044, 5.885, 5.0], [0.036, 3.933, 6.405], [1.942, 3.951, 7.785], [1.85, 5.883, 9.102], [0.025, 5.899, 10.562], [3.91, 0.072, 0.746], [6.03, 7.811, 2.151], [5.952, 2.008, 3.633], [3.858, 1.984, 5.1], [3.906, 7.856, 6.358], [5.934, 7.808, 7.675], [5.903, 2.016, 9.201], [3.814, 2.098, 10.64], [3.9, 3.899, 0.81], [5.928, 4.012, 2.079], [5.903, 5.868, 3.591], [3.898, 5.904, 4.98], [3.909, 3.983, 6.406], [5.949, 4.038, 7.656], [6.063, 5.88, 9.081], [3.95, 5.825, 10.48], [0.055, 7.821, 12.04], [1.882, 7.859, 13.656], [1.941, 2.019, 15.006], [0.091, 1.994, 16.482], [0.034, 4.012, 12.09], [1.954, 3.98, 13.573], [1.983, 5.875, 14.967], [0.044, 5.885, 16.362], [3.91, 0.072, 12.109], [6.03, 7.811, 13.514], [5.952, 2.008, 14.995], [3.858, 1.984, 16.462], [3.9, 3.899, 12.172], [5.928, 4.012, 13.441], [5.903, 5.868, 14.953], [3.898, 5.904, 16.342], [0.0, 0.0, 17.756], [1.974, 0.0, 19.182], [1.974, 1.974, 20.608], [0.0, 1.974, 22.033], [0.0, 0.0, 23.459], [1.974, 0.0, 24.885], [1.974, 1.974, 26.31], [0.0, 1.974, 27.736], [0.0, 0.0, 29.162], [1.974, 0.0, 30.587], [1.974, 1.974, 32.013], [0.0, 1.974, 33.439], [0.0, 3.947, 17.756], [1.974, 3.947, 19.182], [1.974, 5.921, 20.608], [0.0, 5.921, 22.033], [0.0, 3.947, 23.459], [1.974, 3.947, 24.885], [1.974, 5.921, 26.31], [0.0, 5.921, 27.736], [0.0, 3.947, 29.162], [1.974, 3.947, 30.587], [1.974, 5.921, 32.013], [0.0, 5.921, 33.439], [3.947, 0.0, 17.756], [5.921, 0.0, 19.182], [5.921, 1.974, 20.608], [3.947, 1.974, 22.033], [3.947, 0.0, 23.459], [5.921, 0.0, 24.885], [5.921, 1.974, 26.31], [3.947, 1.974, 27.736], [3.947, 0.0, 29.162], [5.921, 0.0, 30.587], [5.921, 1.974, 32.013], [3.947, 1.974, 33.439], [3.947, 3.947, 17.756], [5.921, 3.947, 19.182], [5.921, 5.921, 20.608], [3.947, 5.921, 22.033], [3.947, 3.947, 23.459], [5.921, 3.947, 24.885], [5.921, 5.921, 26.31], [3.947, 5.921, 27.736], [3.947, 3.947, 29.162], [5.921, 3.947, 30.587], [5.921, 5.921, 32.013], [3.947, 5.921, 33.439]]}, "superlattice_after_relaxing": {"cell_A": [[7.894, 0.0, 0.0], [0.0, 7.894, 0.0], [0.0, 0.0, 34.152]], "symbols": ["Ge", "Ge", "Ge", "Si", "Si", "Ge", "Si", "Ge", "Ge", "Si", "Si", "Ge", "Si", "Si", "Si", "Si", "Sn", "Ge", "Sn", "Si", "Si", "Ge", "Sn", "Si", "Ge", "Si", "Ge", "Si", "Si", "Si", "Si", "Sn", "Ge", "Ge", "Ge", "Si", "Ge", "Si", "Si", "Ge", "Sn", "Ge", "Sn", "Si", "Ge", "Si", "Ge", "Si", "Ge", "Ge", "Ge", "Ge", "Ge", "Ge", "Ge", "Ge", "Ge", "Ge", "Ge", "Ge", "Ge", "Ge", "Ge", "Ge", "Ge", "Ge", "Ge", "Ge", "Ge", "Ge", "Ge", "Ge", "Ge", "Ge", "Ge", "Ge", "Ge", "Ge", "Ge", "Ge", "Ge", "Ge", "Ge", "Ge", "Ge", "Ge", "Ge", "Ge", "Ge", "Ge", "Ge", "Ge", "Ge", "Ge", "Ge", "Ge"], "positions_A": [[0.035, 7.876, 0.756], [1.91, 7.886, 2.297], [1.977, 2.031, 3.657], [0.088, 2.002, 5.092], [0.044, 0.018, 6.347], [1.957, 0.014, 7.808], [1.974, 2.031, 9.197], [0.115, 1.986, 10.701], [0.023, 3.976, 0.796], [1.986, 3.973, 2.204], [1.989, 5.881, 3.593], [0.061, 5.888, 5.01], [0.04, 3.929, 6.401], [1.94, 3.95, 7.787], [1.847, 5.885, 9.093], [0.025, 5.898, 10.548], [3.929, -0.004, 0.717], [6.003, 7.798, 2.195], [5.917, 2.019, 3.636], [3.86, 1.99, 5.136], [3.905, 7.855, 6.369], [5.939, 7.81, 7.669], [5.901, 2.017, 9.198], [3.808, 2.097, 10.634], [3.925, 3.979, 0.761], [5.909, 4.042, 2.107], [5.908, 5.869, 3.637], [3.891, 5.906, 4.992], [3.907, 3.991, 6.421], [5.953, 4.04, 7.654], [6.066, 5.882, 9.074], [3.949, 5.831, 10.471], [0.058, 7.816, 12.019], [1.868, 7.847, 13.649], [1.916, 2.016, 14.985], [0.09, 1.996, 16.495], [0.034, 4.015, 12.073], [1.944, 3.982, 13.564], [1.974, 5.868, 14.976], [0.007, 5.872, 16.345], [3.902, 0.075, 12.107], [6.038, 7.816, 13.489], [5.971, 2.007, 14.977], [3.851, 1.971, 16.385], [3.893, 3.9, 12.161], [5.929, 4.003, 13.413], [5.901, 5.862, 14.907], [3.923, 5.901, 16.306], [0.017, -0.018, 17.766], [1.983, -0.035, 19.199], [1.985, 1.96, 20.606], [-0.004, 1.965, 22.019], [-0.005, -0.001, 23.461], [1.974, -0.002, 24.885], [1.977, 1.967, 26.314], [-0.002, 1.96, 27.727], [-0.002, 0.006, 29.178], [1.972, 0.015, 30.604], [1.951, 2.006, 32.022], [0.008, 1.991, 33.51], [0.017, 3.944, 17.836], [1.996, 3.966, 19.228], [1.985, 5.92, 20.654], [-0.013, 5.917, 22.039], [-0.005, 3.937, 23.459], [1.972, 3.944, 24.89], [1.977, 5.924, 26.315], [0.0, 5.937, 27.732], [-0.004, 3.946, 29.115], [1.945, 3.938, 30.546], [1.953, 5.896, 31.969], [0.033, 5.913, 33.461], [3.92, -0.028, 17.712], [5.904, -0.01, 19.153], [5.904, 1.959, 20.597], [3.947, 1.962, 22.044], [3.951, -0.002, 23.472], [5.92, 0.0, 24.89], [5.919, 1.966, 26.314], [3.952, 1.971, 27.744], [3.953, 0.006, 29.184], [5.926, 0.006, 30.624], [5.951, 2.005, 32.031], [3.948, 2.086, 33.398], [3.923, 3.954, 17.733], [5.894, 3.94, 19.185], [5.907, 5.92, 20.601], [3.959, 5.92, 22.058], [3.951, 3.939, 23.47], [5.922, 3.942, 24.896], [5.919, 5.924, 26.315], [3.95, 5.924, 27.751], [3.955, 3.943, 29.171], [5.954, 3.949, 30.57], [5.946, 5.899, 32.023], [3.922, 5.832, 33.36]]}, "run_times": ["r²SCAN+rVV10 relaxation of a strained layer in VASP, 2 runs (4 to 32 atoms): 143 to 2,055 s each on 16 vCPUs (AMD EPYC, Intel Xeon).", "r²SCAN and HSE06 levels of a strained layer in VASP, 2 runs (4 to 32 atoms): 145 to 2,050 s each on 16 vCPUs (AMD EPYC, Intel Xeon).", "r²SCAN levels of a strained layer, without and with spin–orbit coupling, in VASP, 2 runs (4 to 32 atoms): 60 to 889 s each on 16 vCPUs (AMD EPYC).", "r²SCAN relaxation of the superlattice in VASP, 2 runs (96 atoms): 3,864 to 4,746 s each on 60 vCPUs (AMD EPYC)."]}